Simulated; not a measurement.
{"formula": "VMnAl", "space_group": "I4mm", "property": "magnetic moments under pressure", "method": {"name": "r²SCAN, from cells of slightly less and more volume with the shape and atoms relaxed, at 0 K", "program": "dft", "known_error": "In our tests of r²SCAN on three strongly magnetic metals, the net moment's fall with pressure was within 12% of the measured one in two of them, but three times too small in YFe₂, and in 29 crystals whose d ln m/d ln V was 1 or more, another meta-GGA found no magnetic order in half, and typically differed by a factor of two in the rest."}, "notes": ["r²SCAN can give V, Cr or Mn moments that are too large, or that the real metal lacks, and may then make it far too soft. In one test, on ten metals in which a third or more of the atoms were of those elements and had at least 1 μB, three bulk moduli were 24 to 43% below the measured ones, and the rest within 18%.", "The remaining notes are on the crystal's structure and ground state.", "r²SCAN can give a metal moments that are too large, or that the real one lacks, and can choose the wrong order.", "r²SCAN's large moments on V made several metals' volumes over 5% too large in our tests."], "caution": "The crystal's structure or ground state is in some doubt; see the notes after the results.", "values": {"log_moment_slope_with_log_volume": 1.41, "hydrostatic_bulk_modulus_GPa": 104}, "structure": {"cell": {"a": 3.086, "c": 8.77}, "sites": [["V", "2a", 0, 0, 0], ["Mn", "2a", 0, 0, 0.3529], ["Al", "2a", 0, 0, 0.6787]], "relaxed_in": "r²SCAN", "starting_structure": "a calculated one from the Open Quantum Materials Database"}, "ground_state": {"method": "r²SCAN", "program": "dft", "energy_above_hull_meV_per_atom": 31, "magnetic_order": "antiferromagnetic"}, "notes_on_the_results": {"notes": ["With 2% less and more volume (steps of 0.02 in ln V), and the shape and atoms relaxed, in the same magnetic order, the pressure changes by +2.16 and −1.99 GPa, which is a bulk modulus of 104 GPa. Each 1% of volume changes a by 0.35% and c by 0.31%.", "The integral of the spin density's size, which is 1.81 μB per atom, changes by −2.88% when squeezed and by +2.75% when stretched, so d ln m/d ln V is 1.41.", "The remaining notes are on the crystal's structure and ground state.", "Against the structure on which the magnetic orders were first compared, the lowest one's relaxation strains the crystal by up to 3.5%."]}, "run_times": {"this_property": ["r²SCAN relaxation in a fixed cell, 5 runs (6 atoms, 968 k-points, spin-polarised): from 9 s (1 step) to 15 s (4 steps) on 16 vCPUs (AMD EPYC), summing to 61 s."]}}